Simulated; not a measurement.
{"fragment": "HMe-amd", "formula": "C4H10N2", "abbreviations": {"HMe-amd": "N,N'-dimethylacetamidine, C4H10N2"}, "face": "NiSi(111)", "about": "Part of a network of reactions for the thermal atomic layer deposition of NiSi on itself. The slab was cut from the crystal at rev-vdW-DF2's lattice (a = 5.156, b = 3.364, c = 5.600 Å), and is 8.2 Å thick, with its lowest 57% of atoms held and Ni and Si outermost. In rev-vdW-DF2 it had the lowest surface energy, by only 1 to 3%, of 39 endings of 9 low-index faces that aren't polar, each in its smallest cell, at chemical potentials midway between those of the film's equilibria with its two neighbouring solids. In rev-vdW-DF2's tests of this slab with Cl, CO and an adatom, a finer k-mesh than the energies' moved an energy of adsorption by up to 0.01 eV (0.8%), a wider cell (where the site was the same) by 0.009 eV (0.7%), and more held layers by 0.03 eV (2.3%), where the percentages are of those energies' mean size.", "method": "Plane-wave PAW DFT. rev-vdW-DF2 made the structures and vibrations, from starts that learned potentials proposed, and r²SCAN+rVV10, optB88-vdW and RPBE are single points on those structures. optB88-vdW is close kin to rev-vdW-DF2, so their agreement shows little, and RPBE has no dispersion, so it binds large fragments too weakly. A star marks what is adsorbed. Each fragment is alone in its cell on a clean face, where a film that grows is crowded and rough. Energies are electronic, with no zero-point energy unless they say so. The slab is Ni42Si48, with its lowest 51 atoms held, in a cell of 1.16 nm² by 25 Å, with a dipole correction. Its k-mesh is 2×2 shifted for structures and 3×3 shifted for energies, which are extrapolated from a Gaussian smearing of 0.2 eV. Each energy had a search for lower electronic states. rev-vdW-DF2's also tested for a magnet, and the other methods have spin only where it found one. Free molecules and solids were relaxed in rev-vdW-DF2 too, in cells and meshes of their own, and each method has one cutoff for them and the slab. Atoms count as bonded within 1.22 times the sum of their covalent radii plus 0.1 Å, and hollows of different stacking aren't told apart. Wavenumbers are with the slab held still, so by the reduced mass the stretch of a bond to one of its atoms is too low, by up to about half where that atom is much the lighter.", "search": "The learned potential PET-MAD relaxed 112 starts, which were made by docking it at random sites. It then tried 96 changes to the lowest. Another learned potential relaxed 144 more starts. DFT relaxed 4 of the proposed structures.", "known_errors": ["Against 9 binding energies of H, O and small molecules on Ru, Rh and Ir, derived from measurements, the mean absolute error was 0.33 eV (29% of the mean size) in rev-vdW-DF2, 0.49 (43%) in r²SCAN+rVV10, 0.33 (29%) in optB88-vdW and 0.29 (25%) in RPBE. In rev-vdW-DF2, all of them were too strong. RPBE's error is mostly that of NH₃ and two alkanes, which it binds too weakly or not at all. In rev-vdW-DF2, 7 differences between them of over 0.2 eV (0.61 on average) were 25% off, and 100% had the right sign. So rev-vdW-DF2 missed our pass mark (0.2 eV and 25%, with differences under 50% off and 85% right in sign). Trends between faces are barely tested. No measured case had a halogen, a precursor or a large ligand, or was on Mo or a compound.", "A random 75 early fragments were searched again, about three times as hard and from another seed. In rev-vdW-DF2 that found a state over 0.1 eV lower (3% of a mean formation energy) in 6 of them, by at most 0.8 eV. The larger ones among them had had about 50 to 65 starts on PET-MAD, where later ones have 112."], "first_starts_that_became_something_else_on_PET-MAD": {"CH3CNCH3* + CH3NH*": 1}, "adsorption_energy_eV": {"reaction": "HMe-amd(g) → HMe-amd*", "rev-vdW-DF2": -2.46, "r²SCAN+rVV10": -2.82, "optB88-vdW": -2.48, "RPBE": -0.95, "range": "1.87 eV, 86% of their mean size (0.36 eV without RPBE)", "signs": "agree"}, "formation_energy_eV": {"reaction": "4 CH4(g) + 2 NH3(g) → HMe-amd* + 6 H2(g)", "rev-vdW-DF2": 2.09, "r²SCAN+rVV10": 2.33, "optB88-vdW": 2.01, "RPBE": 4.37, "range": "2.36 eV, 87% of their mean size (0.32 eV without RPBE)", "signs": "agree"}, "desorption": {"about": "Whole, by detailed balance with an ideal gas, assuming that every collision sticks with no barrier, on 15 sites a nm². It may react sooner. The adsorbate's atoms vibrate harmonically on a rigid slab, with imaginary modes and those under 50 cm⁻¹ raised to that, which understates the entropy of what is loosely bound.", "°C": [200, 300, 400], "rev-vdW-DF2_zero_point_change_on_adsorbing_eV": 0.07, "free_energy_of_adsorption_at_10_Pa_eV": {"rev-vdW-DF2": [-0.89, -0.57, -0.25], "r²SCAN+rVV10": [-1.25, -0.93, -0.61], "optB88-vdW": [-0.9, -0.59, -0.27], "RPBE": [0.62, 0.94, 1.26]}, "log10_rate_constant_per_s": {"rev-vdW-DF2": [-5.5, -1.1, 2.0], "r²SCAN+rVV10": [-9.4, -4.3, -0.7], "optB88-vdW": [-5.7, -1.2, 1.8], "RPBE": [10.5, 12.2, 13.3], "range": [19.9, 16.5, 14.0], "range_without_RPBE": [3.9, 3.2, 2.7]}}, "in_rev-vdW-DF2": {"bonded": "N to 1 Si (×2); C to 1 Si", "bonds_to_the_slab_Å": {"N5–Si(s)": [1.76], "C6–Si(s)": [2.02], "N11–Si(s)": [1.97]}, "own_bonds_Å": {"C1–N5": 1.46, "N5–C6": 1.44, "C6–C7": 1.52, "C6–N11": 1.57, "N11–C13": 1.49}, "bader_charge_e": -1.35, "bader_charges_e": {"C1": 0.34, "N5": -1.4, "C6": 0.05, "C7": 0.01, "N11": -1.16, "C13": 0.28}, "work_function_eV": {"clean": 4.92, "with_it": 3.75}, "largest_move_of_a_slab_atom_Å": 0.42, "wavenumbers_cm-1": "66 106 140 163 177 232 246 259 279 298 311 327 376 507 553 642 694 855 973 1001 1024 1034 1071 1087 1114 1139 1185 1208 1331 1356 1383 1407 1420 1425 1434 1439 1444 1455 2902 2928 2948 2951 2995 2997 3012 3026 3042 3232", "poses_and_their_eV_above_it_on_the_structures_mesh": [["N to 1 Si (×2); C to 1 Si", 0.0], ["N to 1 Si (×2); C to 1 Si", 0.05], ["N to 1 Si (×2); C to 1 Si", 0.14]], "structure_Å": "C1 0.00 0.00 2.75; H2 1.03 0.34 2.54; H3 0.04 -0.72 3.58; H4 -0.58 0.88 3.08; N5 -0.54 -0.59 1.52; C6 -1.85 -1.17 1.50; C7 -2.74 -0.76 2.66; H8 -2.32 -1.01 3.65; H9 -3.73 -1.24 2.57; H10 -2.91 0.33 2.63; N11 -1.75 -2.73 1.47; H12 -2.73 -3.08 1.51; C13 -0.97 -3.34 2.58; H14 -1.42 -3.09 3.55; H15 -0.95 -4.43 2.45; H16 0.06 -2.96 2.52; Si(s) 0.30 -0.40 -0.02; Si(s) -2.79 -0.84 -0.25; Si(s) -1.09 -3.29 -0.30"}, "run_times": ["a search for a fragment's poses with the learned potential PET-MAD (106 atoms): 805 s on 16 vCPUs (Intel Xeon).", "relaxations with a learned potential, and not DFT (106 atoms): 32 s on one shared H100.", "rev-vdW-DF2 relaxation of a slab, 5 runs (90 to 106 atoms): 40 to 696 s each on 16 vCPUs (AMD EPYC, Intel Xeon).", "rev-vdW-DF2 single point on a slab, with a search for lower electronic states, 3 runs (90 to 106 atoms): 27 to 255 s each on 16 vCPUs (AMD EPYC).", "r²SCAN+rVV10 single point on a slab, with a search for lower electronic states, 2 runs (90 to 106 atoms): 126 to 185 s each on 16 vCPUs (AMD EPYC).", "optB88-vdW single point on a slab, with a search for lower electronic states, 2 runs (90 to 106 atoms): 44 to 68 s each on 16 vCPUs (AMD EPYC).", "RPBE single point on a slab, with a search for lower electronic states, 2 runs (90 to 106 atoms): 29 to 37 s each on 16 vCPUs (AMD EPYC).", "rev-vdW-DF2 force constants of an adsorbate by finite differences in the DFT code, 3 runs (106 atoms): 786 to 1,669 s each on 16 vCPUs (Intel Xeon)."]}